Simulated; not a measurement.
{"formula": "Ca5Ag2N2", "space_group": "C2/m", "property": "optical response and colour of a metal", "method": {"name": "r²SCAN+rVV10", "program": "dft", "known_error": "In our tests on 21 metals, its reflectance near 633 nm missed the measured one by 4 percentage points in the median, but by 19 to 28 in copper, TiN and AuAl₂, and in an earlier test by 38 in VN."}, "notes": ["The spectrum is that of independent particles, without local fields or spin–orbit coupling. The free electrons' damping isn't calculated, but taken as 0.1 eV. The transitions between bands are smeared by 0.1 eV, and their lifetimes, which would smooth peaks and dips, are left out.", "A reflectance is a flat surface's at normal incidence, and the colour is that of its mirror reflection in daylight. They and ε are means over polarisations. The film is free-standing and has that mean ε, and the sunlight is AM1.5G. The sphere is far smaller than the wavelength, and a value for a range is a mean over photon energy.", "r²SCAN+rVV10 puts the filled d bands of Ag too high, so any transitions from them begin too low, in a true metal by some tenths of an eV.", "The lowest plasmon is taken as the first energy at which ε₁ rises through zero with an ε₂ under 2, or under 5 if that zero is sharp. The strongest peak of energy loss can lie far higher. Over 8 eV ε₁ often grazes zero, so the plasmon can be many eV wide, and another zero could have counted. Its energy hasn't been tested against measurement."], "structure": {"cell": {"a": 14.441, "b": 4.509, "c": 6.901, "beta": 95.25}, "sites": [["Ca", "2a", 0, 0, 0], ["Ca", "4i", 0.1316, 0, 0.5893], ["Ca", "4i", 0.3229, 0, 0.9808], ["Ag", "4i", 0.4743, 0, 0.6806], ["N", "4i", 0.1578, 0, 0.9071]], "relaxed_in": "r²SCAN+rVV10", "starting_structure": "a calculated one from the Alexandria database"}, "values": {"unscreened_plasma_energy_of_free_electrons_eV": 2.08, "least_unscreened_plasma_energy_over_polarisations_eV": 1.82, "polarisation_of_plasmon_and_onset": "in the direction in which the crystal conducts best", "lowest_plasmon_eV": 10.01, "interband_onset_eV": null, "reflectance_percent": {"450 nm": 45, "550 nm": 46, "633 nm": 44, "650 nm": 43}, "permittivity_at_633_nm": {"ε1": 1.4, "ε2": 13}, "interband_ε2": {"0.5 eV": 26, "0.75 eV": 11, "1 eV": 11, "1.25 eV": 11, "1.5 eV": 11, "2 eV": 12, "3 eV": 3.9, "5 eV": 2.2}, "colour_CIELAB": {"L*": 73, "a*": -3, "b*": 1, "C*": 3}, "sunlight_absorbed_by_an_opaque_piece_percent": 56, "daylight_through_a_10_nm_film_percent": 39, "width_of_hyperbolic_range_eV": 0.0, "absorption_of_a_small_sphere_in_water_um2_per_um3": {"400 to 700 nm": 33, "700 to 1350 nm": 9.7}, "mean_interband_ε2_from_800_to_2500_nm": 13}, "ground_state": {"method": "r²SCAN+rVV10", "program": "dft", "energy_above_hull_meV_per_atom": 142, "magnetic_order": "none"}, "notes_on_the_results": {"notes": ["The free electrons' plasma energy is 2.08 eV (2.4 perpendicular to the ab plane, 2.0 along a and 1.8 along b). The plasmon is given for light polarised in the direction in which the crystal conducts best. That polarisation's ε₁ first rises through zero at 0.63 eV, but with an ε₂ of 8.0 that is too damped to count as a plasmon. The lowest zero that is sharp, or has little loss, is the plasmon at 10.01 eV.", "Up to 8 eV, the mean ε₂ of the transitions between bands has a local peak of 2.9 at 6.4 eV. For light polarised in the direction in which the crystal conducts best, the ε₂ of the transitions between bands is already over 1 at 0.3 eV, the lowest energy that is looked at, so no onset is given. A clear window, in which it stays under 1 just above the plasmon, is looked for only where the plasmon lies under 5 eV.", "At 633 nm, by axis, ε is 0.51 + 11i at 21° from c, 1.0 + 13i along b and 2.6 + 15i at 16° from a. Depending on the polarisation, the reflectance runs from 38 to 49%, a contrast of 11 points.", "Between 0.5 and 5 eV, a small sphere of it in water absorbs with its most prominent peak at 3.96 eV, where its cross-section for each volume is 63 μm² per μm³ and ε is −0.90 + 3.6i for the polarisation that absorbs most. The sphere's plasmon needs ε₁ near −3.5 and a small ε₂.", "From 2.95 eV to 4.14 eV, ε₁ is negative for one polarisation and positive for another, and that is the widest of several such stretches. But to count as hyperbolic it has to be larger in size than ε₂ in both, and no such range is 0.05 eV wide. Within that stretch it comes nearest at 3.24 eV, where ε is −2.3 + 3.2i at 16° from c and 1.8 + 4.5i at 21° from a."]}, "run_times": {"this_property": ["r²SCAN+rVV10 single point with independent-particle optics (9 atoms, 288 k-points, 144-point k-mesh for the optics, 138 bands, k·p interpolation between the k-points): 49 s on 16 vCPUs (Intel Xeon)."]}}